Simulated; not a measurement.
{"formula": "Ca2NiRh3Ga4", "space_group": "P-4m2", "property": "electric field gradients and quadrupole couplings", "method": {"name": "r²SCAN", "program": "our DFT code", "known_error": "In our tests on 74 crystals, 83 quadrupole couplings of various elements lay typically 10% from the measured ones, and within 25% four times in five, though small ones can be far off."}, "notes": ["The gradients are for atoms at rest. Vzz is the tensor's principal value of largest size. A coupling is the size of eQVzz/h, for the isotope's tabulated quadrupole moment Q (Stone, IAEA, INDC(NDS)-0833, 2021). A site's number counts its element's sites in the structure's order.", "The gradient at Ni is less sure than the known error says. In our repeats of gradients over 0.3 × 10²¹ V/m² that passed our other checks, our DFT code's and VASP's sizes differed by over a quarter at 17 of 48 sites of Ni and 12 of 44 of Ir, against 4% of all others."], "caution": "Some of these results are doubtful; see the notes after them.", "values": {"sites": {"Ca": {"Vzz_1e21_V_per_m2": 0.92, "asymmetry": 0.39, "isotope": "43Ca", "quadrupole_coupling_size_MHz": 0.904, "highest_NQR_line_MHz": 0.191}, "Ni": {"Vzz_1e21_V_per_m2": 1.33, "asymmetry": 0.0, "isotope": "61Ni", "quadrupole_coupling_size_MHz": 5.22, "highest_NQR_line_MHz": 2.61}, "Rh1": {"Vzz_1e21_V_per_m2": 3.97, "asymmetry": 0.0}, "Rh2": {"Vzz_1e21_V_per_m2": -3.07, "asymmetry": 0.07}, "Ga1": {"Vzz_1e21_V_per_m2": -1.26, "asymmetry": 0.0, "Vzz_axis": "along c", "isotope": "69Ga", "quadrupole_coupling_size_MHz": 5.21, "highest_NQR_line_MHz": 2.61}, "Ga2": {"Vzz_1e21_V_per_m2": -0.97, "asymmetry": 0.0, "Vzz_axis": "along c", "isotope": "69Ga", "quadrupole_coupling_size_MHz": 3.99, "highest_NQR_line_MHz": 2.0}, "Ga3": {"Vzz_1e21_V_per_m2": 4.24, "asymmetry": 0.89, "Vzz_axis": "at right angles to c", "isotope": "69Ga", "quadrupole_coupling_size_MHz": 17.5, "highest_NQR_line_MHz": 9.84}}}, "structure": {"cell": {"a": 4.154, "c": 10.205}, "sites": [["Ca", "2g", 0, 0.5, 0.2435], ["Ni", "1a", 0, 0, 0], ["Rh", "1b", 0.5, 0.5, 0], ["Rh", "2g", 0, 0.5, 0.6339], ["Ga", "1c", 0.5, 0.5, 0.5], ["Ga", "1d", 0, 0, 0.5], ["Ga", "2g", 0, 0.5, 0.8766]], "relaxed_in": "r²SCAN", "starting_structure": "a calculated one from the Alexandria database"}, "ground_state": {"method": "r²SCAN", "program": "our DFT code", "energy_above_hull_meV_per_atom": 29, "magnetic_order": "none"}, "notes_on_the_results": {"notes": ["At Ga2, a coarser mesh of k-points changes the gradient by 5%.", "By Löwdin's projections, Ga1's p orbital along the axis of Vzz holds 0.76 electrons, and the two across it 0.67 each on average; Ga2's p orbital along the axis of Vzz holds 0.76 electrons, and the two across it 0.68 each on average; Ga3's p orbital along the axis of Vzz holds 0.80 electrons, and the two across it 0.81 each on average. These counts move charge from anions to cations, so they compare only between sites with like neighbours, and to about 0.03 electron. In our tests an imbalance of under 0.2 electron followed the gradient poorly.", "At Ca, Ni, Rh1 and Rh2, a coarser mesh of k-points may change the gradient by up to a quarter, or by 0.04 × 10²¹ V/m² where it is small.", "Where the asymmetry is near 1, Vzz's sign and axis say little."]}, "run_times": {"this_property": ["Our DFT code, r²SCAN single point with electric field gradients (10 atoms, 2,250 k-points): 36 s on 16 vCPUs (AMD EPYC).", "Our DFT code, r²SCAN single point with electric field gradients (10 atoms, 1,024 k-points): 64 s on 4 vCPUs (AMD EPYC).", "Our DFT code, r²SCAN single point (10 atoms, 486 k-points): 51 s on 4 vCPUs (AMD EPYC).", "Together these used 17 vCPU-minutes."]}}